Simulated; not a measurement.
{"formula": "MnCr2SnO6", "space_group": "R3", "property": "effective masses", "method": {"name": "r²SCAN+U without spin–orbit coupling or phonons, as the bare bands' conductivity masses, averaged over each edge's carriers at 300 K", "program": "The DFT code and BoltzTraP2 26.3.1"}, "notes": ["A carrier's mass is the harmonic mean over directions.", "The distance to the next band is the least at one k-point, among the states within 0.1 eV of the edge.", "A density-of-states mass is that of one band with both spins which would hold as many carriers.", "The moments are held in their order, which a real crystal may have lost at 300 K. Another order, even of nearly the same energy, can halve or double a heavy mass.", "These masses can depend strongly on the U, and with the same U two codes differed by a quarter in one of our tests. Real carriers in such a crystal may hop as small polarons, which are left out.", "Coordinates of k are in the reciprocal axes of the conventional cell.", "The remaining notes are on the crystal's structure and ground state.", "In our tests on oxides, the gap in r²SCAN with a U missed measured ones by 0.5 eV on average, and was about as often too wide as too narrow.", "r²SCAN+U can choose the wrong magnetic order, or give one to a crystal that really has none."], "caution": "Some of these results are doubtful; see the notes after them.", "structure": {"cell": {"a": 5.184, "c": 13.836}, "sites": [["Mn", "3a", 0, 0, 0], ["Cr", "3a", 0, 0, 0.2136], ["Cr", "3a", 0, 0, 0.7147], ["Sn", "3a", 0, 0, 0.5099], ["O", "9b", 0.0369, 0.3497, 0.7872], ["O", "9b", 0.0584, 0.7022, 0.2837]], "relaxed_in": "r²SCAN+U (U = 1.7 eV on Mn and 1 eV on Cr)", "starting_structure": "a calculated one from the Alexandria database"}, "values": {"electron_mass_mₑ": 1.7, "electron_masses_by_direction_mₑ": {"in the ab plane": 1.6, "along c": 2.1}, "electron_density_of_states_mass_mₑ": 3.2, "effective_density_of_conduction_states_at_300_K_per_cm3": 1.4e+20, "conduction_bottom_at": "zone-boundary point k = (0, 0.5, 1)", "distance_to_the_next_conduction_band_of_its_spin_eV": 0.25, "distance_to_the_conduction_bottom_of_the_other_spin_eV": 0.22, "hole_mass_mₑ": 5.6, "hole_masses_by_direction_mₑ": {"in the ab plane": 11, "along c": 2.8}, "hole_density_of_states_mass_mₑ": 8.3, "effective_density_of_valence_states_at_300_K_per_cm3": 6e+20, "valence_top_at": "near k = (0, 0, 0.27)", "distance_to_the_next_valence_band_of_its_spin_eV": 0.0, "distance_to_the_valence_top_of_the_other_spin_eV": 0.49}, "ground_state": {"method": "r²SCAN+U", "program": "dft", "energy_above_hull_meV_per_atom": 81, "magnetic_order": "ferrimagnetic"}, "notes_on_the_results": {"notes": ["HSE06 puts the conduction bottom at Γ, so the electrons' masses may differ from these."], "on_the_method": {"known_error": "We have no test on magnets or on bands as narrow as its holes', whose masses depend strongly on the functional and the U, and whose real carriers often hop as small polarons."}}, "run_times": {"this_property": ["r²SCAN+U single point with band energies, 5 runs (10 atoms, 7×7×7 k-mesh, spin-polarised): from 15 s (bands at 78 k-points) to 28 s (bands at 267 k-points) on 16 vCPUs (AMD EPYC), summing to 1.9 min.", "r²SCAN+U single point with band energies (10 atoms, 7×7×7 k-mesh, bands at 1 k-point, spin-polarised): 17 s on 4 vCPUs (AMD EPYC).", "BoltzTraP2, band interpolation and Boltzmann transport (10 atoms, 7 bands, 601 irreducible k-points): 10 s on 4 vCPUs (AMD EPYC).", "Together these used 32 vCPU-minutes."]}}